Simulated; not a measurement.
{"formula": "SrBi2Ta2O9", "space_group": "Cmc2_1", "property": "surface energy and band edges", "of": {"face": "(1 0 0)", "termination": "O, with Bi at 0.53 Å beneath it as cut"}, "method": {"name": "r²SCAN+rVV10 on a slab, with HSE06 for the band edges that are marked so", "program": "dft", "known_error": "In our tests on ten faces, ionisation energies were on average 0.4 eV off in HSE06 and 0.8 in r²SCAN, and up to 1.1 and 1.7 too low (MgO), and seven faces' affinities 0.3 and 0.4 eV off on average, and up to 0.9 and 1.2; the surface energy is untested."}, "notes": ["Layers, chains or molecules can stay where the learned potential left them, with forces under the limit, so the outer atoms' moves are unsure.", "The cut breaks only long contacts, 13.1 Bi–O (2.88 Å) per nm², for the two new faces together.", "The slab is bare and stoichiometric. A learned potential (PET-OMat) chose its cut and starting positions, from which r²SCAN+rVV10 relaxed it, with its middle held. A reconstruction may have been missed.", "The remaining notes are on the crystal's structure and ground state.", "A crystal with this formula and space group has been made, but this one began from another, predicted structure, and needn't have the same arrangement of atoms.", "Without spin–orbit coupling, a wide gap in r²SCAN+rVV10 of an oxide of Bi is typically within about 10% of the measured edge of absorption.", "With spin–orbit coupling a gap in r²SCAN+rVV10 is usually too narrow, so it needn't be nearer the real one than the gap without."], "structure": {"cell": {"a": 30.001, "b": 5.529, "c": 5.512}, "sites": [["Sr", "4a", 0, 0.2452, 0], ["Bi", "8b", 0.1978, 0.2712, 0.4362], ["Ta", "8b", 0.0691, 0.2536, 0.4998], ["O", "4a", 0, 0.2088, 0.4981], ["O", "8b", 0.0556, 0.499, 0.7497], ["O", "8b", 0.0685, 0.0012, 0.2477], ["O", "8b", 0.131, 0.3241, 0.4983], ["O", "8b", 0.2154, 0.39, 0.7851]], "relaxed_in": "r²SCAN+rVV10", "starting_structure": "a calculated one from the Alexandria database", "slab": {"atoms": 56, "thickness_A": 30.0, "surface_cell": {"a": 5.51, "b": 5.53, "gamma": 90.0}}}, "values": {"surface_energy_J_per_m2": 0.29, "ionisation_energy_eV": 5.17, "electron_affinity_eV": 2.5, "ionisation_energy_hse06_eV": 5.76, "electron_affinity_hse06_eV": 2.18, "gap_at_face_eV": 2.67, "tensile_surface_stress_averaged_over_directions_N_per_m": -0.2, "outer_atoms_move_out_from_slab_middle_A": {"O": -0.2}}, "measured": ["Measured on SrBi2Ta2O9 (Cmc21): electron affinity 3.4 eV (film, XPS)."], "ground_state": {"method": "r²SCAN+rVV10", "program": "dft", "energy_above_hull_meV_per_atom": 120, "magnetic_order": "none"}, "notes_on_the_results": {"notes": ["The values leave out spin–orbit coupling, which takes the crystal's gap from 2.67 to 2.40 eV, and can move both band edges.", "The remaining notes are on the crystal's structure and ground state.", "The crystal lies 120 meV per atom above another structure of this formula, a measured one (COD 1525918) in space group Cmc2_1 too but with its atoms arranged differently."]}, "run_times": {"this_property": ["The learned potential PET-OMat, first guess at the structure, which DFT may not use (28 atoms): 10 s on 4 vCPUs (Intel Xeon).", "The learned potential PET-OMat, screening and relaxations of candidate slabs, 2 runs: 5.6 min (at most 200 atoms, 1 face) and 18 min (at most 128 atoms, 14 faces) on 16 vCPUs (AMD EPYC).", "r²SCAN+rVV10 relaxation in a fixed cell, 2 runs (9 k-points, cell with vacuum): 28 s (56 atoms, 5 steps) and 30 s (28 atoms, 7 steps) on 16 vCPUs (Intel Xeon).", "r²SCAN+rVV10 single point, 3 runs (28 atoms): from 17 s (9 k-points, cell with vacuum) to 35 s (32 k-points) on 4 vCPUs (AMD EPYC), summing to 85 s.", "r²SCAN+rVV10 single point (56 atoms, 16 k-points, cell with vacuum): 44 s on 16 vCPUs (Intel Xeon).", "r²SCAN+rVV10 single point with band energies (56 atoms, 16 k-points, bands at 28 k-points, cell with vacuum): 60 s on 16 vCPUs (Intel Xeon).", "r²SCAN+rVV10 single point with band energies, 2 runs (28 atoms, 20 k-points, bands at 1 k-point): 18 to 21 s each on 4 vCPUs (AMD EPYC).", "HSE06 single point with band energies (28 atoms, 20 k-points, bands at 2 k-points): 67 s on 16 vCPUs (AMD EPYC).", "HSE06 single point (28 atoms, 9 k-points, cell with vacuum): 28 s on 16 vCPUs (AMD EPYC).", "Together these used 7.5 vCPU-hours."]}}